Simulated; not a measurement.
{"formula": "Co2Rh5Ir2", "space_group": "C2/m", "property": "Mössbauer parameters", "of": {"nucleus": "193Ir"}, "method": {"name": "r²SCAN", "program": "dft", "known_error": "These runs use the DFT code's usual PAW data, as the ground state did."}, "notes": ["The hyperfine field rests on the calculated magnetic order, leaves out its orbital and dipolar parts, which can be as large, and isn't given as a value. It has hardly been tested at this nucleus, and may be several times off.", "Spin–orbit coupling is left out, which can move the gradients at and beside Ir. In our tests it moved some heavy elements' by next to nothing, and Bi's in Bi₂Se₃ by over half.", "The gradients are those of the magnetic state, whose order, uneven filling of the orbitals or slight distortion can give a site a gradient or an asymmetry that the structure's symmetry forbids.", "The remaining notes are on the crystal's structure and ground state.", "r²SCAN puts the magnetic metals Cr, Fe and Co too low in energy beside many of their compounds, so one that has been made can seem unstable, most of all where that element is among its competing phases.", "r²SCAN can give a metal moments that are too large, or that the real one lacks, and can choose the wrong order."], "structure": {"cell": {"a": 11.286, "b": 3.765, "c": 5.947, "beta": 108.52}, "sites": [["Co", "4i", 0.4496, 0, 0.6641], ["Rh", "2a", 0, 0, 0], ["Rh", "4i", 0.2234, 0, 0.3325], ["Rh", "4i", 0.3366, 0, 0.0006], ["Ir", "4i", 0.1092, 0, 0.6601]], "relaxed_in": "r²SCAN", "starting_structure": "a calculated one from the Alexandria database"}, "values": {"sites": {"Ir": {"isomer_shift_mm_per_s": 0.83, "quadrupole_splitting_mm_per_s": 0.55, "Vzz_1e21_V_per_m2": 3.57, "asymmetry": 0.13, "Vzz_axis": "along b", "contact_hyperfine_field_T": null}}}, "ground_state": {"method": "r²SCAN", "program": "dft", "energy_above_hull_meV_per_atom": 52, "magnetic_order": "antiferromagnetic"}, "notes_on_the_results": {"notes": ["The parameters are for atoms at rest. Velocities are for the γ ray of 73 keV. The splitting has the sign of eQVzz, for the ground level's tabulated quadrupole moment Q of +751 mb (Stone, IAEA, INDC(NDS)-0833, 2021).", "At Ir the calculation gives a contact hyperfine field of size 30.2 T.", "By Löwdin's projections in the DFT code, Ir's d orbitals hold 7.89 electrons, and dxy + dx²−y² − (dxz + dyz)/2 − dz² is −0.04, with z along the axis of Vzz. These counts move charge from anions to cations, so they compare only between sites with like neighbours, and to about 0.03 electron. A positive imbalance makes Vzz more positive, but uneven p orbitals, which aren't counted, often outweigh it.", "The isomer shift is against Ir metal, from the density at the nucleus by a straight line that is fitted to the measured shifts of 7 sites. So few sites make the known error itself unsure, and five of them are complex ions, which we calculated in salts of our own choice."]}, "run_times": {"this_property": ["r²SCAN single point with electric field gradients (18 atoms, 864 k-points, spin-polarised): 4.6 min on 16 vCPUs (Intel Xeon).", "r²SCAN single point with electric field gradients on a coarser k-mesh as a check (18 atoms, 450 k-points, spin-polarised): 2.5 min on 16 vCPUs (Intel Xeon).", "r²SCAN single point (18 atoms, 480 k-points, spin-polarised): 1.7 min on 16 vCPUs (AMD EPYC).", "Together these used 2.3 vCPU-hours."]}}